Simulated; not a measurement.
{"formula": "HoZn3P3", "space_group": "P6_3/mmc", "property": "electric field gradients and quadrupole couplings", "method": {"name": "r²SCAN", "program": "our DFT code", "known_error": "In our tests on 74 crystals, 83 quadrupole couplings of various elements lay typically 10% from the measured ones, and within 25% four times in five, though small ones can be far off."}, "notes": ["The gradients are for atoms at rest. Vzz is the tensor's principal value of largest size. A coupling is the size of eQVzz/h, for the isotope's tabulated quadrupole moment Q (Stone, IAEA, INDC(NDS)-0833, 2021). A site's number counts its element's sites in the structure's order.", "Any hyperfine field from the 4f moments of Ho is left out.", "The remaining notes are on the crystal's structure and ground state.", "Ho is calculated as trivalent, with its 4f electrons held in the core, so their moment and levels are left out. Its PAW file is pslibrary's, regenerated with an added f projector that was set by agreement with VASP."], "caution": "The crystal's structure or ground state is in some doubt; see the notes after the results.", "structure": {"cell": {"a": 3.963, "c": 19.732}, "sites": [["Ho", "2a", 0, 0, 0], ["Zn", "2c", "1/3", "2/3", 0.25], ["Zn", "4f", "1/3", "2/3", 0.6286], ["P", "2d", "1/3", "2/3", 0.75], ["P", "4f", "1/3", "2/3", 0.084]], "relaxed_in": "r²SCAN", "starting_structure": "a calculated one from the Materials Project"}, "values": {"sites": {"Ho": {"Vzz_1e21_V_per_m2": null}, "Zn1": {"Vzz_1e21_V_per_m2": 15.4, "asymmetry": 0.0, "Vzz_axis": "along c", "isotope": "67Zn", "quadrupole_coupling_size_MHz": 45.5, "highest_NQR_line_MHz": 13.6}, "Zn2": {"Vzz_1e21_V_per_m2": -0.94, "asymmetry": 0.0, "Vzz_axis": "along c (towards a neighbouring P)", "isotope": "67Zn", "quadrupole_coupling_size_MHz": 2.78, "highest_NQR_line_MHz": 0.835}, "P1": {"Vzz_1e21_V_per_m2": 3.5, "asymmetry": 0.0}, "P2": {"Vzz_1e21_V_per_m2": -2.21, "asymmetry": 0.0}}}, "ground_state": {"method": "r²SCAN", "program": "our DFT code", "energy_above_hull_meV_per_atom": 0, "magnetic_order_without_4f_moments": "none"}, "notes_on_the_results": {"notes": ["In 10²¹ V/m², Vzz comes out as +3.91 (asymmetry 0.00) at Ho. That isn't given as a value, since the 4f electrons are frozen as a round shell, which leaves out their own gradient.", "The remaining notes are on the crystal's structure and ground state.", "In r²SCAN, a gap as narrow as this crystal's is often half the real one, or less."]}, "run_times": {"this_property": ["Our DFT code, r²SCAN single point with electric field gradients (14 atoms, 200 k-points): 14 s on 4 vCPUs (Intel Xeon)."]}}